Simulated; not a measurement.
{"formula": "Pb6S5", "space_group": "C2/m", "property": "Bader charges", "method": {"name": "r²SCAN+rVV10, with Bader's analysis of the density", "program": "our DFT code", "known_error": "In our tests on over 100 crystals, our DFT code's and VASP's mean charges of an element differed by 0.01 e in the median, and by about 0.3 e at most, in perchlorates, where our DFT code's match a calculation with all the electrons."}, "notes": ["A Bader charge is not an oxidation state: in a salt it's usually smaller, and in an alloy it also counts how the atoms share the space.", "Our own script averages the atoms' charges, and gives any maximum of the density on a bond between two like atoms of a non-metal or metalloid to those atoms.", "Electrons between the atoms, as in an electride, count as an atom's unless the density has a maximum there.", "The values leave out spin–orbit coupling."], "values": {"mean_charges_e": {"Pb": 0.86, "S": -1.04}, "mean_basin_volumes_Å3": {"Pb": 27.4, "S": 27.0}}, "structure": {"cell": {"a": 7.131, "b": 12.358, "c": 7.203, "beta": 109.28}, "sites": [["Pb", "4i", 0.2595, 0, 0.748], ["Pb", "8j", 0.2384, 0.3404, 0.7402], ["S", "2a", 0, 0, 0], ["S", "4g", 0, 0.3262, 0], ["S", "4h", 0, 0.1658, 0.5]], "relaxed_in": "r²SCAN+rVV10", "starting_structure": "a calculated one from the Alexandria database"}, "ground_state": {"method": "r²SCAN+rVV10", "program": "our DFT code", "energy_above_hull_meV_per_atom": 100, "magnetic_order": "none"}, "notes_on_the_results": {"notes": ["The remaining notes are on the crystal's structure and ground state.", "Spin–orbit coupling takes the ground state's density of states at the Fermi level from 0.05 to 0.11 per eV per atom."]}, "run_times": {"this_property": ["Our DFT code, r²SCAN+rVV10 single point with Bader charges (11 atoms, 288 k-points): 14 s on 16 vCPUs (AMD EPYC)."]}}